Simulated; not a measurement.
{"formula": "YAu2ZnGa", "space_group": "I-4m2", "property": "electric field gradients and quadrupole couplings", "method": {"name": "r²SCAN", "program": "dft", "known_error": "These runs use's own PAW data, which differ from the ground state's."}, "notes": ["The gradients are for atoms at rest. Vzz is the tensor's principal value of largest size. A coupling is the size of eQVzz/h, for the isotope's tabulated quadrupole moment Q (Stone, IAEA, INDC(NDS)-0833, 2021).", "Spin–orbit coupling is left out, which can move the gradients at and beside Au. In our tests it moved some heavy elements' by next to nothing, and Bi's in Bi₂Se₃ by over half."], "caution": "Some of these results are doubtful; see the notes after them.", "values": {"sites": {"Y": {"Vzz_1e21_V_per_m2": 7.68, "asymmetry": 0.0}, "Au": {"Vzz_1e21_V_per_m2": -21.5, "asymmetry": 0.04, "Vzz_axis": "along c (towards a neighbouring Au)", "isotope": "197Au", "quadrupole_coupling_size_MHz": 284, "highest_NQR_line_MHz": 142}, "Zn": {"Vzz_1e21_V_per_m2": -3.33, "asymmetry": 0.0, "isotope": "67Zn", "quadrupole_coupling_size_MHz": 9.82, "highest_NQR_line_MHz": 2.95}, "Ga": {"Vzz_1e21_V_per_m2": -4.28, "asymmetry": 0.0, "isotope": "69Ga", "quadrupole_coupling_size_MHz": 17.7, "highest_NQR_line_MHz": 8.84}}}, "structure": {"cell": {"a": 3.948, "c": 12.489}, "sites": [["Y", "2a", 0, 0, 0], ["Au", "4e", 0, 0, 0.3906], ["Zn", "2c", 0, 0.5, 0.25], ["Ga", "2d", 0, 0.5, 0.75]], "relaxed_in": "r²SCAN", "starting_structure": "a calculated one from the Alexandria database"}, "ground_state": {"method": "r²SCAN", "program": "dft", "energy_above_hull_meV_per_atom": 36, "magnetic_order": "none"}, "notes_on_the_results": {"notes": ["By Löwdin's projections in the DFT code, Au's d orbitals hold 9.61 electrons, and dxy + dx²−y² − (dxz + dyz)/2 − dz² is +0.02, with z along the axis of Vzz. These counts move charge from anions to cations, so they compare only between sites with like neighbours, and to about 0.03 electron. A positive imbalance makes Vzz more positive, but uneven p orbitals, which aren't counted, often outweigh it.", "The gradient at Au is less sure than the known error says. Those of linear gold(I) were 11 to 38% too small, and those of square-planar gold(III) up to 1.9 mm/s off, most of all where the measured one is near zero.", "At Y, Zn and Ga, a coarser mesh of k-points may change the gradient by up to a quarter, or by 0.04 × 10²¹ V/m² where it is small."]}, "run_times": {"this_property": ["r²SCAN single point with electric field gradients (5 atoms, 3,969 k-points): 77 s on 4 vCPUs (Intel Xeon).", "r²SCAN single point with electric field gradients on a coarser k-mesh as a check (5 atoms, 1,944 k-points): 16 s on 4 vCPUs (Intel Xeon).", "r²SCAN single point (5 atoms, 972 k-points): 20 s on 4 vCPUs (AMD EPYC).", "Together these used 7.5 vCPU-minutes."]}}